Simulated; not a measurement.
{"property": "adsorption energy beyond DFT", "adsorbate": "MoF6", "adsorbate_name": "molybdenum hexafluoride", "adsorbate_formula": "F6Mo", "surface": "bare Ru(0001)", "series": ["Adsorption of compounds of Mo on bare Ru(0001), changing the ligands", "Adsorption of the compounds MF6 on bare Ru(0001), changing the central atom M", "Adsorption of MoF6 on the close-packed faces of bare metals, changing the metal", "Adsorption of MoF6 on the metals, nitrides and oxides that meet in selective deposition, changing the surface", "Adsorption of MoF6 on Ru(0001), changing how the surface is ended"], "definition": "The energy of the slab with one adsorbate, less those of the relaxed clean slab and the free adsorbate, so that a negative one means binding. It has no zero-point, thermal or spin–orbit term.", "slab": "The slab was cut from the bulk crystal, with 4 atomic layers. The lowest 2 are held at the bulk's places. Its cell has 64 Ru, and one adsorbate on one side, which is 0.99 per nm².", "structures": "A value beyond DFT is from single points on r²SCAN+rVV10's lattice and structures, and not at its own minimum. The structure with the adsorbate is the lowest found in which it stays whole, from poses that learned potentials proposed. Its Mo is bonded to 1 Ru of the surface; 5 of its F are each bonded to 1 Ru of the surface.", "methods": {"RPA": "Exact exchange and the RPA's correlation on PBEsol's orbitals, with PAW, cutoffs of 570 eV for the orbitals and 200 eV for the response, and the DFT code's own corrections for that cutoff and for the mesh. It takes the whole slab, without spin, in a cell 24 Å high, with a shifted 2×2 mesh, and the free adsorbate in a box. The slab has Fermi–Dirac smearing of 0.1 eV.", "the functionals": "Plane-wave PAW DFT, with a dipole correction and Gaussian smearing of 0.2 eV, extrapolated to none. r²SCAN+rVV10 relaxed the slabs at a cutoff of 570 eV with a shifted 2×2 mesh, and their energies are single points with a shifted 3×3 mesh. rev-vdW-DF2 and vdW-DF2 each relaxed the lowest structure and its references again, with no search of its own (so a looser form may be lower in it) and with the slab scaled to its own lattice, at 510 eV (570 for vdW-DF2). The free adsorbate is in a box, at Γ with 0.01 eV of smearing. The DFT code's cutoffs are the middle of a smooth edge, and its single points have its search for lower electronic states. The slab's runs have no spin, and that with the adsorbate was tested for a magnetic state."}, "known_errors": {"beyond DFT": "This sort of face and adsorbate is unchecked against measurements. Against 16 measured energies of NH₃ and small organic molecules on Cu, Ag, Au and Pt, RPA erred by 0.12 eV (18%) on average, and missed our marks for changes between like cases; r²SCAN+rVV10 erred by 0.22 eV (31%) in the same cases. In tests of convergence alone, a finer mesh or a higher response cutoff moved the RPA by 0.01 eV (1%) on average.", "the functionals": "Against 16 measured energies of NH₃ and small organic molecules on Cu, Ag, Au and Pt, r²SCAN+rVV10 failed our check. It missed them by 0.22 eV on average (31% of their mean), always binding too strongly, and changes between like cases by 0.22 eV (42%). The other methods' errors in the energies were 11% in rev-vdW-DF2, 34% in vdW-DF2 and 55% in RPBE (4 cases). None of those adsorbates had F or Mo. Against the RPA on its own structures, on Cu, Ru, Mo and TiN, r²SCAN+rVV10 bound molecules more strongly by 0.42 eV on average (44%, in 38 cases), and atoms and radicals by 0.45 eV (12%, in 17). rev-vdW-DF2 did so by 21% and 13%. In 70 random cases, two searches that were at least as thorough as this one differed by over 0.05 eV in five (by up to 1.2 eV, or about 50%), and in a sixth only one of them found a minimum with the molecule whole. So a lower structure is missed in a few per cent or more. In 25 cases, 1.3 to 2 times the area moved the energy by 0.02 eV on average (1%), and 0.19 at most. On ten metallic faces two more held layers moved CO's and O's energies by 0.06 eV on average (2%), and by 0.13 at most."}, "notes": ["In r²SCAN+rVV10 the search also met a lower product of a reaction, so the whole adsorbate is at best metastable."], "adsorption_energy_eV": {"RPA": -1.76, "r²SCAN+rVV10": -2.33, "rev-vdW-DF2": -1.58, "vdW-DF2": -1.19}, "agreement": "All the methods agree on the sign.", "structure": {"about": "In Å, from the slab's nearest atom, with z along the outward normal.", "cell_ang": [[10.788, 0.0, 0.0], [-5.394, 9.343, 0.0], [0.0, 0.0, 27.0]], "adsorbate": ["Mo 0.00 -1.33 2.09", "F 0.01 -1.07 3.95", "F -1.97 -0.62 2.10", "F 1.22 -2.88 2.19", "F 1.97 -0.61 2.09", "F -1.22 -2.89 2.19", "F -0.01 0.70 2.00"], "nearest_atoms_of_the_slab": ["Ru 0.00 0.00 0.00", "Ru 1.38 -2.55 0.07", "Ru -1.39 -2.56 0.07", "Ru 2.69 -0.19 0.07", "Ru -2.70 -0.19 0.07", "Ru -1.38 2.20 0.00", "Ru 1.38 2.20 -0.01", "Ru -0.01 -4.92 0.01", "Ru 2.69 -4.85 0.00", "Ru -2.70 -4.85 0.01", "Ru 4.07 -2.52 0.01", "Ru -4.08 -2.53 0.02"]}, "run_times": ["the RPA on PBEsol's orbitals, in the DFT code (71 atoms): 186 s on one H200.", "the RPA on PBEsol's orbitals, in the DFT code (64 atoms): 193 s on one H100.", "the RPA on PBEsol's orbitals, for the free adsorbate, in the DFT code (7 atoms): 25 s on one H100."]}